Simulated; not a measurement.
{"formula": "CrWO4", "space_group": "Cmmm", "property": "magnetic ground state among collinear orders", "method": {"name": "r²SCAN+U (U = 1 eV on Cr and 3 eV on W)", "program": "dft", "known_error": "On oxides and halides with a U in our tests, it told rightly whether a magnet has a net moment or is an antiferromagnet in 158 of 184, missed measured ordered moments by 0.3 μB on average, and gave an order to 10 of 11 that really have none."}, "notes": ["The moments are spins alone, and a site's is that within a sphere whose radius is about 0.4 of its atom's shortest bond. That holds only a third to three quarters of a 4d or 5d ion's spin.", "A label such as O1 counts that element's sites, in the structure's order.", "The values with spin–orbit coupling rest on a further run, with no atom moved and the spins started along c. All the others leave it out.", "The gap in r²SCAN+U may be too narrow, but a U on Mo or W can also open a gap in a crystal that is really a metal.", "The magnetic orders were compared without spin–orbit coupling, which is strong on W, and can change which is lowest."], "caution": "Some of these results are doubtful; see the notes after them.", "values": {"magnetic_order": "ferromagnetic", "kind_of_order_is_decided_in_this_method": true, "net_moment_μB_per_formula_unit": 4.0, "magnetisation_T": 0.73, "site_moments_μB": {"Cr": 2.47, "W": 0.49, "O1": -0.03}, "with_spin_orbit": {"sizes_of_spin_moments_μB": {"Cr": 2.47, "W": 0.48}, "net_spin_moment_μB_per_formula_unit": 3.98}, "without_it_on_the_same_k_points": {"sizes_of_spin_moments_μB": {"Cr": 2.47, "W": 0.49}, "net_spin_moment_μB_per_formula_unit": 4.0}, "list_of_orders": [{"order": "parallel spins", "energy_meV_per_magnetic_atom": 0}, {"order": "spins opposed in half of the Cr–Cr pairs at 3.11 Å, 1/4 of the Cr–W pairs at 3.54 Å and 1/4 at 3.59 Å", "energy_meV_per_magnetic_atom": 11.9}, {"order": "spins opposed in none of the Cr–Cr pairs at 3.11 Å, all of the Cr–W pairs at 3.54 Å and none at 3.59 Å", "energy_meV_per_magnetic_atom": 12.1}, {"order": "spins opposed in all of the Cr–Cr pairs at 3.11 Å, half of the Cr–W pairs at 3.54 Å and half at 3.59 Å", "energy_meV_per_magnetic_atom": 23}, {"order": "Cr opposed to W (spins opposed in none of the Cr–Cr pairs at 3.11 Å, all of the Cr–W pairs at 3.54 Å and all at 3.59 Å)", "energy_meV_per_magnetic_atom": 53}]}, "structure": {"cell": {"a": 6.367, "b": 6.479, "c": 3.108}, "sites": [["Cr", "2a", 0, 0, 0], ["W", "2c", 0.5, 0, 0.5], ["O", "4h", 0.1997, 0, 0.5], ["O", "4i", 0, 0.305, 0]], "relaxed_in": "r²SCAN+U (U = 1 eV on Cr and 3 eV on W)", "starting_structure": "a calculated one from the Materials Project"}, "ground_state": {"method": "r²SCAN+U", "program": "dft", "energy_above_hull_meV_per_atom": 0}, "notes_on_the_results": {"notes": ["By their coarse meshes of k-points, the list's energies can be several meV off.", "Two compounds that might be among its lowest competing phases, W₈O₂₁ (from the Materials Project, space group Pbam, with 116 atoms in its primitive cell) and W₂₅O₇₃ (from the Materials Project, space group P2/c, with 196 atoms in its primitive cell), went uncalculated, so the energy above the hull may be too low.", "An estimate puts this formula's other structure higher. It rests on a stored DFT result in the DFT code's r²SCAN+U.", "This is the lowest state found from 15 collinear starts. The list's distances and energies, per Cr or W atom, are from rougher runs with fewer k-points, on the structure relaxed from parallel spins. With the full k-points, and relaxed only where that promised a gain, the best other state of short period lies 12.1 meV per Cr or W atom higher. An order that turns over less often, as with two layers up and two down, lies closer to parallel spins, at +6.9 meV per Cr or W atom with the full k-points, but isn't counted as the best other state. The list leaves out further states, from +15.8 up.", "The electrons with a U may settle in several states, and this is the lowest that a search found in this cell.", "A U works against bonds between atoms of Mo or W, and favours moments in their place: in our tests with r²SCAN, it removed the pairs of MoO₂'s measured structure, and took the real La₂Mo₂O₇ from 9 to 67 meV per atom above the hull. Here such atoms have moments and lie near enough to bond, so those moments, the structure and any gap may be false, and the crystal may seem more stable than it is."]}}